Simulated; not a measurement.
{"formula": "C12H10O16Tb2", "space_group": "P-1", "property": "electric field gradients and quadrupole couplings", "method": {"name": "r²SCAN+rVV10", "program": "our DFT code", "known_error": "In our tests on 74 crystals, 83 quadrupole couplings of various elements lay typically 10% from the measured ones, and within 25% four times in five, though small ones can be far off."}, "notes": ["The gradients are for atoms at rest. Vzz is the tensor's principal value of largest size. A coupling is the size of eQVzz/h, for the isotope's tabulated quadrupole moment Q (Stone, IAEA, INDC(NDS)-0833, 2021). A site's number counts its element's sites in the structure's order.", "Our tests had no ²H. Where water or a CH₃, NH₃ or NH₄ group turns, a measured coupling is an average, and can be far smaller.", "Any hyperfine field from the 4f moments of Tb is left out.", "The remaining notes are on the crystal's structure and ground state.", "Tb is calculated as trivalent, with its 4f electrons held in the core, so their moment and levels are left out. Its PAW file is pslibrary's, regenerated with an added f projector that was set by agreement with VASP.", "Tb's filled 4f level can really lie above the anions' bands, and narrow the gap greatly.", "The gap in r²SCAN+rVV10 is usually too narrow, unless a real 4f level lies inside it."], "caution": "Some of these results are doubtful; see the notes after them.", "values": {"sites": {"Tb": {"Vzz_1e21_V_per_m2": null}, "H1": {"Vzz_1e21_V_per_m2": 3.32, "asymmetry": 0.14, "isotope": "2H", "quadrupole_coupling_size_MHz": 0.23, "highest_NQR_line_MHz": 0.18}, "H2": {"Vzz_1e21_V_per_m2": 3.44, "asymmetry": 0.16, "isotope": "2H", "quadrupole_coupling_size_MHz": 0.238, "highest_NQR_line_MHz": 0.188}, "H3": {"Vzz_1e21_V_per_m2": 3.37, "asymmetry": 0.15, "isotope": "2H", "quadrupole_coupling_size_MHz": 0.233, "highest_NQR_line_MHz": 0.183}, "H4": {"Vzz_1e21_V_per_m2": 2.79, "asymmetry": 0.06, "isotope": "2H", "quadrupole_coupling_size_MHz": 0.193, "highest_NQR_line_MHz": 0.148}, "H5": {"Vzz_1e21_V_per_m2": 3.86, "asymmetry": 0.14, "isotope": "2H", "quadrupole_coupling_size_MHz": 0.267, "highest_NQR_line_MHz": 0.209}, "C1": {"Vzz_1e21_V_per_m2": 3.63, "asymmetry": 0.37}, "C2": {"Vzz_1e21_V_per_m2": 2.33, "asymmetry": 0.35}, "C3": {"Vzz_1e21_V_per_m2": 2.85, "asymmetry": 0.07}, "C4": {"Vzz_1e21_V_per_m2": 3.76, "asymmetry": 0.33}, "C5": {"Vzz_1e21_V_per_m2": 2.48, "asymmetry": 0.31}, "C6": {"Vzz_1e21_V_per_m2": 3.76, "asymmetry": 0.3}, "O1": {"Vzz_1e21_V_per_m2": -13.9, "asymmetry": 0.67, "Vzz_axis": "at 89° to the line to its nearest atom, an H", "isotope": "17O", "quadrupole_coupling_size_MHz": 8.58, "highest_NQR_line_MHz": 2.4}, "O2": {"Vzz_1e21_V_per_m2": -11.1, "asymmetry": 0.81, "Vzz_axis": "at 88° to its shortest bond (to C)", "isotope": "17O", "quadrupole_coupling_size_MHz": 6.88, "highest_NQR_line_MHz": 1.88}, "O3": {"Vzz_1e21_V_per_m2": -13.2, "asymmetry": 0.61, "Vzz_axis": "at 89° to its shortest bond (to C)", "isotope": "17O", "quadrupole_coupling_size_MHz": 8.16, "highest_NQR_line_MHz": 2.3}, "O4": {"Vzz_1e21_V_per_m2": -14.8, "asymmetry": 0.7, "Vzz_axis": "at 89° to the line to its nearest atom, an H", "isotope": "17O", "quadrupole_coupling_size_MHz": 9.14, "highest_NQR_line_MHz": 2.54}, "O5": {"Vzz_1e21_V_per_m2": -13.4, "asymmetry": 0.25, "Vzz_axis": "at 85° to its shortest bond (to C)", "isotope": "17O", "quadrupole_coupling_size_MHz": 8.29, "highest_NQR_line_MHz": 2.45}, "O6": {"Vzz_1e21_V_per_m2": -11.2, "asymmetry": 0.81, "Vzz_axis": "at 88° to its shortest bond (to C)", "isotope": "17O", "quadrupole_coupling_size_MHz": 6.93, "highest_NQR_line_MHz": 1.89}, "O7": {"Vzz_1e21_V_per_m2": -13.6, "asymmetry": 0.53, "Vzz_axis": "at 89° to its shortest bond (to C)", "isotope": "17O", "quadrupole_coupling_size_MHz": 8.4, "highest_NQR_line_MHz": 2.4}, "O8": {"Vzz_1e21_V_per_m2": -11.2, "asymmetry": 0.78, "Vzz_axis": "at 89° to its shortest bond (to C)", "isotope": "17O", "quadrupole_coupling_size_MHz": 6.92, "highest_NQR_line_MHz": 1.9}}}, "structure": {"cell": {"a": 6.021, "b": 8.557, "c": 8.891, "alpha": 110.44, "beta": 111.49, "gamma": 90.73}, "sites": [["Tb", "2i", 0.194, 0.1465, 0.3134], ["H", "2i", 0.0155, 0.163, 0.6005], ["H", "2i", 0.1716, 0.7738, 0.5361], ["H", "2i", 0.2882, 0.8643, 0.9708], ["H", "2i", 0.2499, 0.518, 0.1703], ["H", "2i", 0.3133, 0.7759, 0.7888], ["C", "2i", 0.1808, 0.2068, 0.9353], ["C", "2i", 0.3521, 0.3558, 0.9697], ["C", "2i", 0.3627, 0.5104, 0.0975], ["C", "2i", 0.3871, 0.5355, 0.5097], ["C", "2i", 0.4918, 0.3446, 0.8715], ["C", "2i", 0.4925, 0.8198, 0.2585], ["O", "2i", 0.0228, 0.8229, 0.5107], ["O", "2i", 0.0413, 0.1227, 0.7783], ["O", "2i", 0.1796, 0.1732, 0.0611], ["O", "2i", 0.2017, 0.8188, 0.8434], ["O", "2i", 0.1907, 0.439, 0.4263], ["O", "2i", 0.4174, 0.9346, 0.2023], ["O", "2i", 0.46, 0.1703, 0.589], ["O", "2i", 0.4237, 0.6895, 0.6094]], "relaxed_in": "r²SCAN+rVV10", "starting_structure": "a measured one from the Crystallography Open Database"}, "ground_state": {"method": "r²SCAN+rVV10", "program": "our DFT code", "energy_above_hull_meV_per_atom": 86, "magnetic_order_without_4f_moments": "none"}, "notes_on_the_results": {"notes": ["In 10²¹ V/m², Vzz comes out as −6.59 (asymmetry 0.19) at Tb. That isn't given as a value, since the 4f electrons are frozen as a round shell, which leaves out their own gradient.", "By Löwdin's projections, O1's p orbital along the axis of Vzz holds 1.93 electrons, and the two across it 1.57 each on average; O4's p orbital along the axis of Vzz holds 1.94 electrons, and the two across it 1.56 each on average; O7's p orbital along the axis of Vzz holds 1.82 electrons, and the two across it 1.50 each on average. These counts move charge from anions to cations, so they compare only between sites with like neighbours, and to about 0.03 electron. In our tests such counts followed large changes of a gradient, but not always those of about 10%.", "Where the asymmetry is near 1, Vzz's sign and axis say little."]}, "run_times": {"this_property": ["Our DFT code, r²SCAN+rVV10 single point with electric field gradients (40 atoms, 120 k-points): 27 s on 16 vCPUs (AMD EPYC).", "Our DFT code, r²SCAN+rVV10 single point (40 atoms, 120 k-points): 32 s on 16 vCPUs (AMD EPYC).", "Together these used 16 vCPU-minutes."]}}